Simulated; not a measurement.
{"material": "amorphous Be₀.₆Nd₀.₄O₁.₂ on InP", "family": "amorphous insulators on silicon, germanium and other cubic channels", "design": {"channel": "InP", "host": "Be", "guest": "Nd", "share": 0.4, "nitrogen": 0}, "what": "one cell of amorphous Be₀.₆Nd₀.₄O₁.₂", "formula": "Be33Nd22O66", "method": "Quenched from the melt with the learned potential PET-MAD, which also gave the vibrations, and relaxed with its cell in r²SCAN (our DFT code). The gap with vibrations is from one snapshot, so its difference from the gap at rest is noisy. A gap is at Γ. It passes over one filled level for every 20 anions, and up to as many empty ones that are spread over fewer than ten atoms. The optical permittivity is from r²SCAN in VASP.", "check_against_measurements": {"summary": "This method failed its check, against internal photoemission from one group on 12 channels and photoemission from seven groups on silicon. Between channels, a change in the insulator's conduction edge over the channel's valence edge was 0.68 eV off (root mean square), where 0.5 was allowed and predicting no change gives 0.70. A change of insulator was 0.69 eV off for electrons, against 0.64, and 0.87 for holes, against 0.92. Without silica, both were about twice as far off as predicting no change. Against internal photoemission, the conduction edges of insulators other than silica lay 0.5 eV too low on silicon, on average, and 0.5 eV too high on germanium. Barriers for holes were 0.7 eV too high on average, and Al₂O₃'s and HfO₂'s on silicon 0.9 to 2.3 eV too high. Nine of the alloy channels weren't compared, SiGe among them. The channel's gap, which the barrier for electrons subtracts, is unchecked, as are the density, the permittivity and the bonds.", "properties": {}}, "known_limit": "Where our DFT code holds a lanthanide's 4f shell in the core, it uses pslibrary's PAW files with an added f projector. That projector was set by agreement with VASP, so a repeat in VASP isn't wholly independent.", "caveats": ["The learned potential treated Nd as La. DFT has Nd with its 4f shell in the core, so the edges leave out any 4f levels.", "By our own rule, a cell is partly crystallised if its cations' strongest Bragg peak is over half a perfect crystal's. Glassy ones have 0.15 to 0.4 of it, and some lie between.", "The hybrid's gaps of these glasses can miss those of real films by about 2 eV either way. Silica's is 9.9 eV against a measured 8.9 (Afanas'ev and Stesmans, 2000)."], "quench_ps": 13.8, "partly_crystallised": false, "density_g_cm3": 5.19, "optical_permittivity_zz": 3.551, "gap_ev": {"r2scan": 4.334, "hse06": 5.371, "dielectric_dependent_pbe0": 6.399, "dielectric_dependent_pbe0_with_vibrations": 6.117}, "cations": {"Be": {"anions_around": 3.576, "median_bond_angstrom": 1.597}, "Nd": {"anions_around": 7.227, "median_bond_angstrom": 2.457}}, "largest_force_left_ev_angstrom": 0.07, "structure_from_learned_potential": {"lattice_angstrom": [[11.535, 0.0, 0.0], [0.0, 11.535, 0.0], [0.0, 0.0, 11.535]], "sites_fractional": [["O", 0.9333, 0.86, 0.3447], ["Be", 0.3459, 0.568, 0.0164], ["O", 0.107, 0.05, 0.8205], ["O", 0.2181, 0.3905, 0.4592], ["Be", 0.4712, 0.8798, 0.6065], ["O", 0.7934, 0.0531, 0.3497], ["Be", 0.493, 0.2712, 0.1581], ["Nd", 0.4339, 0.0313, 0.0907], ["O", 0.5449, 0.6724, 0.3247], ["Be", 0.0391, 0.9321, 0.8401], ["Nd", 0.3219, 0.548, 0.7652], ["O", 0.3411, 0.9784, 0.9136], ["O", 0.7018, 0.305, 0.8984], ["Nd", 0.0856, 0.4658, 0.9855], ["O", 0.4346, 0.8376, 0.7355], ["O", 0.9993, 0.4177, 0.4156], ["O", 0.5444, 0.3916, 0.1632], ["O", 0.5651, 0.1604, 0.1944], ["Be", 0.3052, 0.3026, 0.0019], ["Be", 0.9144, 0.35, 0.509], ["O", 0.5914, 0.5952, 0.5329], ["O", 0.4265, 0.6341, 0.9285], ["O", 0.3973, 0.2404, 0.0778], ["O", 0.4032, 0.4383, 0.5842], ["O", 0.8865, 0.1508, 0.9002], ["Be", 0.1948, 0.0195, 0.7094], ["Nd", 0.7736, 0.8547, 0.6172], ["Nd", 0.0725, 0.1389, 0.0025], ["Be", 0.3288, 0.4742, 0.4793], ["Be", 0.6146, 0.6877, 0.4391], ["Nd", 0.3422, 0.7306, 0.2859], ["Be", 0.2042, 0.2682, 0.787], ["O", 0.9806, 0.0728, 0.2121], ["Be", 0.5345, 0.48, 0.5992], ["Be", 0.3107, 0.8025, 0.6618], ["Nd", 0.5915, 0.7526, 0.8769], ["O", 0.3015, 0.6431, 0.1126], ["Be", 0.321, 0.0977, 0.8516], ["O", 0.2895, 0.2219, 0.8815], ["Nd", 0.0664, 0.9011, 0.4973], ["O", 0.8839, 0.0121, 0.5612], ["O", 0.6764, 0.9241, 0.7924], ["O", 0.8001, 0.4362, 0.4691], ["Nd", 0.6422, 0.4912, 0.2948], ["O", 0.326, 0.4425, 0.9663], ["Nd", 0.9768, 0.7575, 0.1779], ["O", 0.3359, 0.0658, 0.7221], ["Be", 0.1072, 0.1059, 0.2512], ["O", 0.6064, 0.1096, 0.9772], ["Be", 0.877, 0.4617, 0.1149], ["Be", 0.197, 0.3798, 0.5952], ["Nd", 0.5831, 0.08, 0.3837], ["O", 0.1319, 0.4489, 0.2301], ["O", 0.5468, 0.5364, 0.7338], ["O", 0.9106, 0.5837, 0.0637], ["Be", 0.8243, 0.2531, 0.9833], ["Be", 0.8819, 0.9753, 0.2666], ["O", 0.9312, 0.8997, 0.77], ["O", 0.3793, 0.8215, 0.5302], ["O", 0.6217, 0.3662, 0.5974], ["O", 0.9103, 0.3517, 0.0422], ["O", 0.1754, 0.2978, 0.0632], ["O", 0.2434, 0.2747, 0.6583], ["Be", 0.889, 0.4925, 0.3622], ["Nd", 0.0763, 0.5973, 0.5037], ["O", 0.2032, 0.0565, 0.1408], ["O", 0.2232, 0.8845, 0.7273], ["O", 0.939, 0.7425, 0.5466], ["Nd", 0.771, 0.4428, 0.7478], ["Nd", 0.5697, 0.4589, 0.98], ["O", 0.8337, 0.4455, 0.2398], ["Be", 0.6395, 0.1865, 0.8733], ["Be", 0.6989, 0.3469, 0.4882], ["Be", 0.2982, 0.7069, 0.511], ["O", 0.6709, 0.6085, 0.1185], ["O", 0.6661, 0.2762, 0.3819], ["O", 0.5769, 0.875, 0.0338], ["O", 0.0872, 0.3156, 0.8253], ["Nd", 0.7842, 0.9712, 0.9657], ["O", 0.7779, 0.1805, 0.0952], ["O", 0.9174, 0.6292, 0.3491], ["Be", 0.7732, 0.6253, 0.0216], ["Be", 0.8693, 0.7409, 0.4155], ["O", 0.9564, 0.5052, 0.8094], ["Be", 0.0296, 0.4133, 0.7348], ["Nd", 0.2324, 0.1683, 0.4593], ["O", 0.1769, 0.8286, 0.1821], ["O", 0.7279, 0.6792, 0.7124], ["O", 0.6069, 0.1422, 0.7517], ["Nd", 0.6481, 0.805, 0.2052], ["O", 0.8261, 0.9043, 0.1592], ["O", 0.4261, 0.1656, 0.4723], ["O", 0.9035, 0.2149, 0.4756], ["O", 0.7275, 0.7611, 0.4288], ["O", 0.184, 0.751, 0.4322], ["O", 0.2582, 0.6794, 0.6392], ["O", 0.9372, 0.3506, 0.6478], ["O", 0.0461, 0.8638, 0.9576], ["Be", 0.1151, 0.3902, 0.3508], ["Be", 0.6088, 0.0128, 0.72], ["Be", 0.1837, 0.953, 0.2218], ["Be", 0.8571, 0.0923, 0.462], ["O", 0.1555, 0.6373, 0.8918], ["O", 0.7941, 0.7583, 0.9706], ["O", 0.4856, 0.9274, 0.2637], ["O", 0.5739, 0.9663, 0.5935], ["O", 0.127, 0.2405, 0.29], ["O", 0.725, 0.5534, 0.9119], ["O", 0.1372, 0.474, 0.6628], ["Be", 0.6244, 0.62, 0.6588], ["Be", 0.6519, 0.1577, 0.0923], ["O", 0.1616, 0.0112, 0.344], ["Nd", 0.9413, 0.7022, 0.8431], ["Be", 0.1599, 0.3285, 0.1899], ["Nd", 0.236, 0.7943, 0.9775], ["Be", 0.3485, 0.9368, 0.7798], ["Nd", 0.4591, 0.2373, 0.65], ["Nd", 0.864, 0.2416, 0.2674], ["Nd", 0.9575, 0.1462, 0.6983], ["O", 0.328, 0.5943, 0.433], ["O", 0.1285, 0.0666, 0.5983]]}, "structure_after_r2scan": {"lattice_angstrom": [[10.624, 0.281, -0.005], [0.281, 11.639, -0.249], [-0.005, -0.249, 11.727]], "sites_fractional": [["O", 0.9472, 0.8772, 0.3239], ["Be", 0.3004, 0.558, 0.982], ["O", 0.0851, 0.0588, 0.8044], ["O", 0.2443, 0.3873, 0.453], ["Be", 0.4112, 0.9435, 0.6146], ["O", 0.805, 0.0786, 0.3425], ["Be", 0.4915, 0.2847, 0.1829], ["Nd", 0.4444, 0.0331, 0.0917], ["O", 0.5576, 0.6826, 0.3069], ["Be", 0.0509, 0.9231, 0.82], ["Nd", 0.3188, 0.5704, 0.7536], ["O", 0.3179, 0.985, 0.9209], ["O", 0.6226, 0.3076, 0.8876], ["Nd", 0.0691, 0.4515, 0.9563], ["O", 0.3704, 0.7888, 0.784], ["O", 0.9992, 0.4282, 0.4165], ["O", 0.5272, 0.4077, 0.2173], ["O", 0.5606, 0.1684, 0.2209], ["Be", 0.3052, 0.2999, 0.9886], ["Be", 0.9163, 0.3471, 0.4981], ["O", 0.6657, 0.6255, 0.4974], ["O", 0.4249, 0.6097, 0.927], ["O", 0.4247, 0.266, 0.0652], ["O", 0.3988, 0.4312, 0.5995], ["O", 0.8891, 0.1558, 0.9311], ["Be", 0.1798, 0.0159, 0.7048], ["Nd", 0.7702, 0.8701, 0.6248], ["Nd", 0.1073, 0.1099, 0.9914], ["Be", 0.3479, 0.4755, 0.4808], ["Be", 0.634, 0.7211, 0.4148], ["Nd", 0.3372, 0.6762, 0.276], ["Be", 0.2117, 0.261, 0.7776], ["O", 0.9945, 0.0787, 0.1914], ["Be", 0.5335, 0.4693, 0.625], ["Be", 0.2709, 0.7965, 0.6741], ["Nd", 0.5825, 0.7318, 0.8564], ["O", 0.2917, 0.608, 0.1044], ["Be", 0.3618, 0.0907, 0.8401], ["O", 0.2835, 0.2046, 0.8788], ["Nd", 0.0782, 0.9067, 0.4807], ["O", 0.8865, 0.0127, 0.557], ["O", 0.6584, 0.9181, 0.8124], ["O", 0.7723, 0.3592, 0.4314], ["Nd", 0.6816, 0.5026, 0.3121], ["O", 0.3062, 0.4274, 0.9378], ["Nd", 0.9927, 0.7703, 0.1619], ["O", 0.3345, 0.0184, 0.7159], ["Be", 0.128, 0.1074, 0.2413], ["O", 0.6309, 0.101, 0.0093], ["Be", 0.8434, 0.4855, 0.096], ["Be", 0.25, 0.3814, 0.6], ["Nd", 0.5963, 0.0422, 0.3827], ["O", 0.1273, 0.4605, 0.2473], ["O", 0.5514, 0.5796, 0.6945], ["O", 0.9226, 0.5976, 0.0405], ["Be", 0.8316, 0.2598, 0.0056], ["Be", 0.8869, 0.9914, 0.2541], ["O", 0.9147, 0.8905, 0.778], ["O", 0.3398, 0.843, 0.5598], ["O", 0.632, 0.3702, 0.6246], ["O", 0.8606, 0.3879, 0.9897], ["O", 0.1638, 0.2976, 0.0625], ["O", 0.2711, 0.2617, 0.6555], ["Be", 0.9776, 0.509, 0.2858], ["Nd", 0.0551, 0.6045, 0.51], ["O", 0.236, 0.0536, 0.1509], ["O", 0.1695, 0.8806, 0.7369], ["O", 0.9304, 0.7659, 0.5198], ["Nd", 0.7647, 0.4259, 0.7923], ["Nd", 0.5383, 0.4537, 0.019], ["O", 0.8773, 0.4425, 0.2164], ["Be", 0.5851, 0.1857, 0.9135], ["Be", 0.7098, 0.303, 0.5291], ["Be", 0.2917, 0.7113, 0.5091], ["O", 0.7042, 0.5746, 0.1219], ["O", 0.7079, 0.1723, 0.5412], ["O", 0.494, 0.8301, 0.0326], ["O", 0.0774, 0.3127, 0.7963], ["Nd", 0.8068, 0.9712, 0.9548], ["O", 0.769, 0.2424, 0.1224], ["O", 0.9339, 0.6454, 0.3157], ["Be", 0.768, 0.6266, 0.0116], ["Be", 0.8719, 0.7788, 0.3917], ["O", 0.9589, 0.5156, 0.7933], ["Be", 0.029, 0.4168, 0.7114], ["Nd", 0.2213, 0.1759, 0.4635], ["O", 0.2069, 0.8275, 0.1855], ["O", 0.7564, 0.6902, 0.7108], ["O", 0.5123, 0.1137, 0.8178], ["Nd", 0.6441, 0.7959, 0.1712], ["O", 0.8166, 0.9196, 0.1504], ["O", 0.4304, 0.143, 0.473], ["O", 0.9563, 0.2083, 0.4761], ["O", 0.7189, 0.8242, 0.4024], ["O", 0.1826, 0.7305, 0.4147], ["O", 0.2178, 0.6835, 0.6254], ["O", 0.9135, 0.364, 0.6344], ["O", 0.0524, 0.8791, 0.9574], ["Be", 0.1324, 0.3914, 0.3622], ["Be", 0.5689, 0.9995, 0.7562], ["Be", 0.2189, 0.9506, 0.2312], ["Be", 0.8413, 0.1119, 0.4742], ["O", 0.1726, 0.6262, 0.9056], ["O", 0.7685, 0.7605, 0.9809], ["O", 0.5007, 0.933, 0.2486], ["O", 0.5511, 0.9785, 0.6223], ["O", 0.1361, 0.2494, 0.2836], ["O", 0.6912, 0.5635, 0.9118], ["O", 0.1489, 0.4674, 0.6525], ["Be", 0.6654, 0.6297, 0.6272], ["Be", 0.6625, 0.1661, 0.1244], ["O", 0.1749, 0.018, 0.343], ["Nd", 0.9399, 0.704, 0.8502], ["Be", 0.1559, 0.3391, 0.1869], ["Nd", 0.2793, 0.7854, 0.9928], ["Be", 0.3092, 0.9149, 0.8035], ["Nd", 0.4974, 0.2118, 0.6408], ["Nd", 0.8976, 0.249, 0.2802], ["Nd", 0.955, 0.1613, 0.6817], ["O", 0.3666, 0.5958, 0.4533], ["O", 0.1329, 0.0662, 0.5929]]}, "run_times": ["r²SCAN and HSE06 on the channel's crystal in our DFT code (8 atoms): 28 s on 16 vCPUs (AMD EPYC).", "melt, quench and vibrations of the glass with PET-MAD, 6 runs (121 atoms): 1,303 to 3,117 s each on 4 vCPUs (AMD EPYC, Intel Xeon).", "r²SCAN relaxation of the glass in our DFT code, 6 runs (121 atoms): 171 to 820 s each on 16 vCPUs (AMD EPYC, Intel Xeon).", "levels of the glass in our DFT code, once with HSE06 and twice with dielectric-dependent PBE0, 6 runs (121 atoms): 179 to 429 s each on 16 vCPUs (AMD EPYC, Intel Xeon).", "melt and quench of the insulator on the channel with PET-MAD, 10 runs (265 atoms): 615 to 1,478 s each on 16 vCPUs (AMD EPYC, Intel Xeon).", "r²SCAN relaxation of the stack in our DFT code, 10 runs (265 atoms): 274 to 364 s each on 16 vCPUs (AMD EPYC, Intel Xeon)."]}